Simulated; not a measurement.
{"formula": "SrSb2F12", "space_group": "P-1", "property": "point defect", "of": {"defect": "Li on Sr's site"}, "method": {"name": "r²SCAN+rVV10 supercell at one k-point, searched from several starting structures in PBEsol, corrected for its size, and set against HSE06's band edges", "program": "VASP 6.6.1, with our DFT code for the band edges and the permittivity, and pydefect 0.10.1 for the correction", "known_error": "Twenty-four acceptors' levels were 0.26 eV from measured ones on average, and mostly too deep; formation energies were 0.5 eV off for Schottky and Frenkel pairs, nearly all in halides, and a like calculation of neutral oxygen vacancies was 0.8 eV off."}, "notes": ["Charges from +1 to −1 were calculated, in a supercell of 60 atoms whose images lie 9.6 Å apart. There, at one mean-value k-point, away from Γ, VASP relaxed nine defect structures with PBEsol, and then, with r²SCAN+rVV10, the best at each charge that the defect held. A relaxation stops, often at its first step in the second functional, once it is predicted to gain under 4 meV more in the first or 8 meV in the second, and that gain is counted. One that runs out of steps may have up to 50 meV left. The size correction (after Kumagai and Oba) uses a static permittivity of 5.1 to 7.5 by axis.", "Only the nearest neighbours are listed, so longer bonds may be left out.", "The remaining notes are on the crystal's structure and ground state.", "The gap of a halide in r²SCAN+rVV10 is typically 25 to 35% too narrow, by our tests."], "caution": "Some of these results are doubtful; see the notes after them.", "structure": {"cell": {"a": 4.785, "b": 4.815, "c": 8.762, "alpha": 100.92, "beta": 91.37, "gamma": 97.77}, "sites": [["Sr", "1a", 0, 0, 0], ["Sb", "2i", 0.4113, 0.3062, 0.7246], ["F", "2i", 0.1704, 0.9541, 0.717], ["F", "2i", 0.1295, 0.4531, 0.8615], ["F", "2i", 0.2404, 0.4049, 0.555], ["F", "2i", 0.3559, 0.3358, 0.2115], ["F", "2i", 0.3041, 0.8594, 0.3832], ["F", "2i", 0.4425, 0.7946, 0.0872]], "relaxed_in": "r²SCAN+rVV10", "starting_structure": "a guess, made by putting other elements into another crystal's structure, and relaxing or resizing it with learned potentials"}, "values": {"stable_charges": null, "transition_levels": null, "formation_energy_with_fermi_level_at_valence_band_top_eV": null, "formation_energy_with_fermi_level_in_mid_gap_eV": null}, "ground_state": {"method": "r²SCAN+rVV10", "program": "our DFT code", "energy_above_hull_meV_per_atom": 0, "magnetic_order": "none"}, "notes_on_the_results": {"notes": ["The band edges are HSE06's, by our DFT code, 7.2 eV apart. Aligned by the mean electrostatic potential, HSE06's valence-band top lies 1.13 eV below r²SCAN+rVV10's, and its conduction-band bottom 0.50 eV above r²SCAN+rVV10's, whose gap is 5.61 eV with the supercell's settings. These values leave out spin–orbit coupling, which hardly changes the ground state's gap. Unless it is said below, a deep level stays put while those edges move, so its depth changes by that edge's shift.", "The defect's levels aren't settled, since at a charge of +1 the whole cell rearranged. Started from the same rearrangement, the perfect supercell gains nothing that matters in PBEsol, so the rearrangement is the defect's own, and reaches too far for this cell.", "The study goes on without counting those runs of the defect, so none of the numbers below is settled. That leaves no calculated state at a charge of +1, though one there may be stable. It may lie far lower, so any formation energy below may be far too high, and any charge beyond those that were calculated is a guess. As the Fermi level rises through the gap, the defect's charge goes from 0 to −1. (0/−1) lies 2.72 eV above the valence-band top and 4.52 eV below the conduction-band bottom: its hole traps itself on a pair of F that were 2.53 Å apart. That comes from the closed shell's own orbital, counted from the band edge, which avoids the self-interaction that spreads such a carrier. This level moves with that edge, so HSE06's shift is no part of its depth.", "At a charge of −1, it has 5 F at 1.92 to 2.16 Å, where Sr had 12 F at 2.61 to 2.89 Å (of which 7 F are now 3.20 to 4.01 Å away), and lies 1.1 Å off the site. At a charge of 0 the defect has the trapped hole. It is shared by two F, which close from 2.53 to 2.00 Å and hold 64% and 34% of its orbital.", "Formation energy, not settled: 0.49 eV with the Fermi level in mid-gap (1.39 eV at the valence-band top and −3.13 eV at the conduction-band bottom), under the conditions of growth that favour the defect most, with chemical potentials, counted from the elements at 0 K, of −6.51 eV for Li and −12.24 eV for Sr, in equilibrium with F₂ gas at 1000 K and 1 bar, solid SbF₅ (structure by analogy) and solid LiSbF₆ from the Materials Project. Where the energy is below zero, the defect would form until it had moved the Fermi level.", "At a charge of 0 the defect can capture an electron from the conduction-band bottom, which frees 4.52 eV. Its luminescence isn't settled, since its levels aren't, so these numbers are only for information. The atoms then rearrange, by 9.9 amu^½ Å in mass-weighted distance, and give 2.67 eV to phonons, so the emission peaks at 1.85 eV. Of that relaxation, 0.62 eV is the correction for the cell's size, mostly for the ions' polarisation beyond it. The motion and its forces are only those within the cell. An atom moves by 1.5 Å or more, so that distance is too long if a like site lies nearer. By the forces that set off that motion, the phonons' mean energy is 51 meV, and so the Huang–Rhys factor is 52. That makes the band 0.87 eV wide at half its height in the cold, and 1.00 eV at 300 K. The two states' parabolas cross 0.32 eV up, which is the classical barrier to capture without light. Any error in HSE06's gap passes into these energies.", "At a charge of +1 at least one starting structure didn't settle, or rearranged the whole cell, and is left out.", "These further numbers aren't settled. A state at a charge of +1 isn't counted, since the whole cell rearranged. If it is counted, then by r²SCAN+rVV10's own states, at +1 and −1, without the trapped one, (+1/−1) lies 1.10 eV above the valence-band top.", "The remaining notes are on the crystal's structure and ground state.", "The crystal's relaxation moved far from the starting structure."]}, "run_times": {"this_property": ["Our DFT code, r²SCAN single point (15 atoms, 48 k-points): 12 s on 4 vCPUs (AMD EPYC).", "Our DFT code, r²SCAN single point (15 atoms, 216 k-points): 10 s on 16 vCPUs (AMD EPYC).", "Our DFT code, r²SCAN single point with band energies (15 atoms, 48 k-points, bands at 175 k-points): 14 s on 16 vCPUs (AMD EPYC).", "Our DFT code, r²SCAN single point with band energies (15 atoms, 48 k-points, bands at 15 k-points): 13 s on 4 vCPUs (AMD EPYC).", "Our DFT code, HSE06 single point with band energies (15 atoms, 32 k-points, bands at 3 k-points): 63 s on 16 vCPUs (AMD EPYC).", "Our DFT code, r²SCAN single point with band energies (15 atoms, 96 k-points, bands at 4 k-points): 14 s on 4 vCPUs (AMD EPYC).", "Our DFT code, r²SCAN DFPT Γ-point phonons, permittivity and Born charges with their ground state (15 atoms, 48 k-points, further k-points of its own for the field's response): 33 s on 16 vCPUs (Intel Xeon).", "pydefect, finite-size charge corrections, 25 runs: 2 to 3 s each on 4 vCPUs (AMD EPYC), summing to 58 s.", "Its runs, timed or not, include those on the perfect crystal, and any on an element, but not those behind its hull of competing phases."]}}